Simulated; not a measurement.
{"material": "AlN with Zn on 4.17% of the cation sites and Ge on 4.17% of the cation sites, stress-free", "series": ["AlN with 2 Zn on cation sites and 2 X on cation sites, in a cell of 48 formula units, stress-free: the element X changes", "AlN with 2 X on cation sites and 2 Ge on cation sites, in a cell of 48 formula units, stress-free: the element X changes", "AlN with n Zn on cation sites and n Ge on cation sites, in a cell of 48 formula units, stress-free: the number n changes"], "method": "Plane-wave PAW DFT in our DFT code, with static nuclei, in a neutral periodic cell of 48 formula units, Al44Zn2Ge2N48. Structures were searched with the learned potential PET-MAD, which also proposed the steps, and relaxed on r²SCAN+rVV10's forces at the k-point (¼, ¼, ¼). Values in r²SCAN, PBEsol and LDA are each relaxed again in that functional, on its own lattice, and HSE06's are single points on the r²SCAN+rVV10 structures. Energies, gaps and charges are taken on four k-points that include Γ, after a search for lower electronic states, which also tries spin in the main method, and in the others if the gap is narrow. A gap is between the last filled and the first empty level there, a defect's included. The smooth cutoff is centred at 570 eV, or 510 eV in HSE06. The cell's size and c/a are free, and it keeps its hexagonal shape. The cations are in one fixed quasi-random arrangement. Coordinations are Hoppe's effective ones, with their weighted bond lengths. The dopants' and vacancies' sites aren't searched again in the reversed state, so it can differ in energy. Uniform reversal is a climbing elastic band on which the columns of atoms along c are held in step. The atoms are otherwise free. A barrier is its top over the starting state. That top wasn't tested for a second unstable direction, so a lower way may lie beside it. The polarisation is half the charge that a reversal moves along c, by Berry phases. Those phases, and the images' and the reversed state's energies, are at (¼, ¼, ¼). The steepest slope is the field along c at which the band's own path would run downhill throughout. Nothing is relaxed in a field, so it only estimates the intrinsic coercive field. Real films switch by nuclei and moving walls, at lower fields. The free path holds no atoms, and its barrier depends on the cell's size. It was searched with PET-MAD, on which its way between the saddles rests. The other methods have only the saddle that is highest in the main one.", "known_errors": ["The checks against measurements give mean differences, for r²SCAN+rVV10 unless another method is named. Our marks were set beforehand. A value's is in brackets, and changes between compositions or stresses have to be within 50% of their size, with 80% going the right way.", "The polarisation, against the remanent one of AlScN, AlBN, AlYN, AlGdN, GaScN and ZnMgO films: 7% off on 15 values (mark 10%); the changes are 37% off; 6 of 6 go the right way. This met our marks.", "The steepest slope of a uniform reversal's energy against its polarisation, in stress-free cells, against alloy films' coercive fields: 4.0 times as large on 9 values (mark 50%). This missed our marks. In clamped AlScN it's 6 times. Films switch by nuclei and moving walls.", "That slope's relative changes, against those of coercive fields: the changes are 39% off; 12 of 14 go the right way. This met our marks.", "Barriers have no measured values. Other dopants weren't checked, nor the effects of vacancies.", "VASP's r²SCAN+rVV10 differs by 1% on 6 barriers (of 228 meV per formula unit on average).", "In undoped crystals, on 24 barriers (of 409 meV per formula unit on average), the differences from the RPA are 3% for r²SCAN+rVV10, 4% for r²SCAN, 8% for PBEsol, 4% for LDA and 2% for HSE06.", "The free path is searched twice, the second time harder, and the lower sound one is kept. ", "Our DFT code warns that the Berry phases' mesh is coarse, but 2×2×4 k-points changed 7 polarisations by 0.2% at most.", "Another quasi-random arrangement of the dopants changed 12 uniform barriers by 4% on average, and 19 meV per formula unit at most."], "starting_state": {"r²SCAN+rVV10": {"a_A": 3.109, "c_A": 4.994, "c_over_a": 1.606, "mean_u": 0.3809, "least_and_most_buckling_of_a_column_A": [0.52, 0.62], "volume_per_cation_site_A3": 20.91, "by_element": {"Al": {"coordination": 4.0, "bond_A": 1.888, "bader_charge_e": 2.5}, "Zn": {"coordination": 4.0, "bond_A": 2.018, "bader_charge_e": 1.09}, "Ge": {"coordination": 4.0, "bond_A": 1.873, "bader_charge_e": 2.08}, "N": {"coordination": 4.0, "bond_A": 1.891, "bader_charge_e": -2.42}}}, "gap_eV": {"r²SCAN+rVV10": 4.11, "HSE06": 4.95}}, "uniform_reversal": {"by the layered hexagonal structure": {"motion": "Each buckled layer flattens, and buckles the other way.", "barrier_meV_per_formula_unit": {"r²SCAN+rVV10": 255.2, "r²SCAN": 264.4, "PBEsol": 222.0, "LDA": 222.3, "HSE06": 252.9}, "polarisation_uC_per_cm2": {"r²SCAN+rVV10": 135.4, "r²SCAN": 135.1, "PBEsol": 134.3, "LDA": 136.6}, "steepest_slope_as_a_field_there_and_back_MV_per_cm": {"r²SCAN+rVV10": [33.5, 33.8], "r²SCAN": [34.2, 35.2], "PBEsol": [29.6, 29.7], "LDA": [30.2, 30.4]}, "reversed_state's_energy_meV_per_formula_unit": {"r²SCAN+rVV10": 1.8, "r²SCAN": 1.8, "PBEsol": 1.7, "LDA": 1.8}, "r²SCAN+rVV10": {"anions'_mean_travel_against_the_cations_A": 1.189, "effective_charge_of_an_anion_over_that_travel_e": -2.97, "images": {"charge_switched_uC_per_cm2": [0.0, 8.4, 21.8, 42.5, 72.3, 111.0, 137.9, 161.7, 199.9, 229.4, 249.6, 262.5, 270.7], "energy_meV_per_formula_unit": [0.0, 19.6, 77.0, 158.8, 230.3, 254.3, 253.0, 255.5, 230.5, 157.6, 76.8, 21.4, 1.8], "largest_force_left_eV_per_A": 0.07}}, "top": {"r²SCAN+rVV10": {"a_A": 3.277, "c_A": 4.24, "c_over_a": 1.294, "mean_u": 0.5216, "least_and_most_buckling_of_a_column_A": [-0.1, -0.08], "volume_per_cation_site_A3": 19.72, "by_element": {"Al": {"coordination": 4.4, "bond_A": 1.933, "bader_charge_e": 2.52}, "Zn": {"coordination": 4.4, "bond_A": 2.041, "bader_charge_e": 1.16}, "Ge": {"coordination": 4.4, "bond_A": 1.915, "bader_charge_e": 2.15}, "N": {"coordination": 4.4, "bond_A": 1.935, "bader_charge_e": -2.45}}}, "gap_eV": {"r²SCAN+rVV10": 3.29, "HSE06": 4.08}}}}, "lowest_free_path_found": {"search": "PET-MAD relaxed 10 paths, towards 1 reversed state. The one that was kept, by its r²SCAN+rVV10 top, began as the route by the layered hexagonal structure, taken by single columns. It has 20 high summits in PET-MAD, of which r²SCAN+rVV10 refined 1.", "barrier_meV_per_formula_unit": {"r²SCAN+rVV10": 94.1, "r²SCAN": 90.3, "PBEsol": 91.2, "LDA": 94.9, "HSE06": 90.1}, "r²SCAN+rVV10": {"barrier_eV_per_cell": 4.52, "barrier_over_the_lowest_uniform_one": 0.37, "columns_at_the_top": {"under a fifth of the way": 7, "on their way": 1, "over four fifths of the way": 16}}, "top": {"r²SCAN+rVV10": {"a_A": 3.121, "c_A": 5.056, "c_over_a": 1.62, "mean_u": 0.5454, "least_and_most_buckling_of_a_column_A": [-0.65, 0.66], "volume_per_cation_site_A3": 21.32, "by_element": {"Al": {"coordination": 3.9, "bond_A": 1.884, "bader_charge_e": 2.5}, "Zn": {"coordination": 4.0, "bond_A": 2.021, "bader_charge_e": 1.1}, "Ge": {"coordination": 4.0, "bond_A": 1.862, "bader_charge_e": 2.11}, "N": {"coordination": 3.9, "bond_A": 1.886, "bader_charge_e": -2.43}}}, "gap_eV": {"r²SCAN+rVV10": 3.91, "HSE06": 4.73}}}, "changes": {"from": "AlN, stress-free", "the barrier to uniform reversal by the layered hexagonal structure, in meV per formula unit": {"r²SCAN+rVV10": 29.0, "r²SCAN": 29.6, "PBEsol": 27.5, "LDA": 28.2, "HSE06": 29.3, "methods_agree_on_the_sign": "yes"}, "the barrier on the lowest free path found, in meV per formula unit": {"r²SCAN+rVV10": -0.9, "r²SCAN": -1.1, "PBEsol": -1.3, "LDA": -1.1, "HSE06": -1.9, "methods_agree_on_the_sign": "too close to tell"}, "the polarisation that reverses by the layered hexagonal structure, in μC/cm²": {"r²SCAN+rVV10": 0.4, "r²SCAN": 0.4, "PBEsol": 0.5, "LDA": 0.6, "methods_agree_on_the_sign": "yes"}}, "r²SCAN+rVV10_structure_at_the_top_by_the_layered_hexagonal_structure": {"cell_A": [[9.831, 0.0, 0.0], [0.0, 11.352, 0.0], [0.0, 0.0, 8.48]], "fractional_positions": {"Al": "0.0007 0.9999 0.9658; 0.1678 0.2485 0.9655; 0.9997 0.1672 0.2140; 0.1657 0.4161 0.2088; 0.9996 0.0006 0.4641; 0.1664 0.2500 0.4640; 0.0001 0.1668 0.7158; 0.1644 0.4153 0.7212; 0.9986 0.5001 0.9644; 0.1650 0.7516 0.9650; 0.0005 0.6652 0.2146; 0.1668 0.9172 0.2179; 0.9989 0.5003 0.4649; 0.1640 0.7495 0.4645; 0.0009 0.6659 0.7150; 0.1671 0.9178 0.7115; 0.3330 0.0001 0.9694; 0.4993 0.2496 0.9613; 0.3343 0.1667 0.2184; 0.4999 0.4158 0.2153; 0.4999 0.2491 0.4685; 0.3324 0.1638 0.7110; 0.3356 0.4990 0.9583; 0.5000 0.7519 0.9590; 0.3322 0.6658 0.2093; 0.5004 0.9181 0.2186; 0.5014 0.7498 0.4712; 0.3311 0.6687 0.7205; 0.4986 0.9193 0.7107; 0.6662 0.9996 0.9653; 0.8329 0.2493 0.9656; 0.6660 0.1670 0.2144; 0.8341 0.4164 0.2152; 0.6677 0.0002 0.4645; 0.8334 0.2489 0.4642; 0.6674 0.1652 0.7155; 0.8355 0.4152 0.7144; 0.6663 0.4981 0.9545; 0.8349 0.7517 0.9593; 0.8328 0.9188 0.2151; 0.6683 0.5005 0.4755; 0.8346 0.7519 0.4711; 0.6681 0.6684 0.7140; 0.8341 0.9191 0.7144", "Zn": "0.3325 0.0001 0.4606; 0.5010 0.4134 0.7150", "Ge": "0.3328 0.4999 0.4700; 0.6673 0.6660 0.2151", "N": "0.9989 0.0008 0.2251; 0.1652 0.2515 0.2250; 0.0000 0.1674 0.4753; 0.1670 0.4185 0.4772; 0.9998 0.0010 0.7264; 0.1657 0.2500 0.7263; 0.9998 0.1669 0.9761; 0.1671 0.4176 0.9738; 0.0002 0.4996 0.2253; 0.1668 0.7481 0.2250; 0.9988 0.6654 0.4750; 0.1575 0.9115 0.4742; 0.9996 0.4998 0.7259; 0.1655 0.7502 0.7263; 0.9986 0.6665 0.9761; 0.1637 0.9152 0.9777; 0.3336 0.9991 0.2109; 0.5018 0.2497 0.2275; 0.3320 0.1753 0.4736; 0.4986 0.4197 0.4617; 0.3324 0.9987 0.7386; 0.5003 0.2406 0.7247; 0.3331 0.1690 0.9784; 0.5008 0.4181 0.9877; 0.3304 0.5009 0.2287; 0.5019 0.7464 0.2274; 0.3331 0.6656 0.4767; 0.5086 0.9118 0.4740; 0.3249 0.5042 0.7222; 0.5001 0.7495 0.7241; 0.3341 0.6666 0.9742; 0.5027 0.9145 0.9778; 0.6675 0.0005 0.2251; 0.8330 0.2507 0.2251; 0.6680 0.1666 0.4754; 0.8342 0.4155 0.4745; 0.6676 0.9992 0.7263; 0.8336 0.2500 0.7263; 0.6671 0.1663 0.9761; 0.8325 0.4167 0.9768; 0.6693 0.5036 0.2301; 0.8312 0.7491 0.2276; 0.6681 0.6673 0.4751; 0.8339 0.9172 0.4747; 0.6761 0.5050 0.7221; 0.8343 0.7514 0.7239; 0.6674 0.6668 0.9758; 0.8336 0.9160 0.9766"}}, "run_times": ["one route's r²SCAN+rVV10 relaxations and elastic bands in our DFT code, with starts and steps from PET-MAD (96 atoms): 585 s on 8 vCPUs (AMD EPYC 9755).", "a search for paths with PET-MAD, and its r²SCAN+rVV10 saddles in our DFT code, 2 runs (96 atoms): 2,132 to 6,460 s each on 16 vCPUs (AMD EPYC 9755).", "r²SCAN+rVV10 single points in our DFT code, with a search for lower electronic states and Bader charges (96 atoms): 447 s on 8 vCPUs (AMD EPYC 9755).", "the phases, bands and saddle relaxed again in r²SCAN, in our DFT code, with steps from PET-MAD (96 atoms): 326 s on 8 vCPUs (AMD EPYC 9755).", "r²SCAN single points in our DFT code, with a search for lower electronic states (96 atoms): 93 s on 8 vCPUs (AMD EPYC 9755).", "the phases, bands and saddle relaxed again in PBEsol, in our DFT code, with steps from PET-MAD (96 atoms): 336 s on 8 vCPUs (AMD EPYC 9755).", "PBEsol single points in our DFT code, with a search for lower electronic states (96 atoms): 54 s on 8 vCPUs (AMD EPYC 9755).", "the phases, bands and saddle relaxed again in LDA, in our DFT code, with steps from PET-MAD (96 atoms): 296 s on 8 vCPUs (AMD EPYC 9755).", "LDA single points in our DFT code, with a search for lower electronic states (96 atoms): 69 s on 8 vCPUs (AMD EPYC 9755).", "HSE06 single points in our DFT code, with a search for lower electronic states (96 atoms): 32 s on one H100.", "r²SCAN+rVV10 single points in our DFT code, with a search for lower electronic states and Berry phases (96 atoms): 134 s on 8 vCPUs (AMD EPYC 9755).", "r²SCAN single points in our DFT code, with a search for lower electronic states and Berry phases (96 atoms): 112 s on 8 vCPUs (AMD EPYC 9755).", "PBEsol single points in our DFT code, with a search for lower electronic states and Berry phases (96 atoms): 104 s on 8 vCPUs (AMD EPYC 9755).", "LDA single points in our DFT code, with a search for lower electronic states and Berry phases (96 atoms): 74 s on 8 vCPUs (AMD EPYC 9755)."]}